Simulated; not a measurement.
{"material": "amorphous Si₄₆N₂₈B₁₅C₁₁ at 2.865 g/cm³", "nominal_atomic_percent": {"B": 15.0, "C": 11.0, "N": 28.0, "Si": 46.0}, "how_its_cells_were_made": "Learned potentials (NEPs) cooled 6 melts of about 100 atoms (starting temperature 3700 to 4300 K) at 8.1 to 38 K/ps, at the stated density. Of several coolings of each, the amorphous one of lowest energy was annealed by the learned potential PET-MAD. The amorphous ones were 6 from NEP89. VASP, in r²SCAN+rVV10 without spin, then relaxed each glass's atoms at 0 K. Springs hindered gas molecules from forming while it was hot. The density is an input. So fast a quench leaves far more dangling bonds than a real film has, and the composition may really crystallise or unmix.", "cell": "Number 4 of 6. One cell's values scatter about the glass's.", "atoms_in_the_cell": {"B": 15, "C": 11, "N": 29, "Si": 47}, "structure": {"method": "A learned potential's quench, last relaxed in r²SCAN+rVV10 by our DFT code.", "cubic_cell_side_angstrom": 10.54, "positions_angstrom": {"B": [[1.58, 3.24, 2.62], [4.81, 7.43, 4.0], [0.06, 7.17, 5.93], [0.85, 9.3, 3.65], [0.33, 4.9, 0.38], [5.21, 8.85, 9.62], [1.52, 5.04, 4.74], [7.06, 4.37, 1.93], [9.15, 8.55, 2.48], [7.26, 7.81, 3.91], [8.53, 2.77, 9.23], [4.76, 2.97, 9.52], [8.13, 4.57, 6.19], [5.47, 5.7, 3.36], [4.96, 0.37, 9.58]], "C": [[6.24, 6.77, 4.43], [6.12, 5.62, 1.82], [3.99, 9.66, 8.99], [1.76, 4.76, 3.09], [5.35, 1.7, 8.7], [5.67, 8.56, 0.67], [3.74, 3.77, 8.61], [1.15, 5.29, 9.67], [10.05, 5.91, 1.25], [0.21, 6.29, 4.66], [4.43, 8.93, 3.9]], "N": [[5.5, 9.22, 6.66], [9.48, 4.01, 3.56], [3.02, 10.51, 5.87], [9.65, 8.8, 1.12], [5.02, 3.47, 0.28], [4.19, 6.44, 3.28], [2.97, 8.08, 6.21], [3.9, 2.66, 5.9], [3.45, 5.9, 0.65], [7.82, 6.97, 10.41], [0.63, 3.77, 5.36], [1.99, 8.16, 10.37], [0.79, 6.53, 7.04], [2.55, 1.4, 8.04], [5.19, 5.18, 6.65], [1.17, 9.59, 8.03], [7.44, 9.05, 4.71], [7.03, 7.03, 7.52], [0.46, 1.37, 6.48], [1.78, 7.31, 2.44], [2.73, 5.27, 5.63], [9.97, 8.9, 3.65], [5.57, 0.71, 4.74], [3.28, 6.52, 8.33], [5.13, 4.32, 4.04], [10.04, 7.54, 9.11], [5.66, 5.69, 9.45], [9.87, 8.38, 6.31], [7.89, 7.82, 2.6]], "Si": [[9.44, 7.38, 0.17], [9.85, 0.0, 1.04], [2.91, 5.98, 2.33], [4.44, 9.25, 1.97], [5.81, 9.57, 5.03], [6.84, 7.24, 1.26], [7.87, 2.55, 6.09], [5.02, 5.21, 0.44], [6.54, 3.52, 3.61], [1.95, 3.75, 9.0], [10.06, 1.51, 9.79], [2.22, 9.59, 9.45], [8.12, 10.08, 8.62], [7.79, 0.8, 1.84], [0.1, 2.74, 3.89], [1.27, 0.07, 2.26], [6.99, 1.39, 4.06], [5.93, 2.58, 1.43], [2.49, 6.56, 9.89], [0.54, 6.19, 2.85], [4.33, 0.87, 1.13], [3.98, 2.28, 7.59], [1.84, 1.51, 9.71], [2.83, 1.71, 2.73], [10.51, 6.01, 8.43], [3.92, 1.29, 4.85], [9.01, 4.54, 2.03], [3.89, 9.26, 7.11], [7.26, 6.13, 9.01], [4.55, 5.34, 8.21], [7.18, 1.67, 8.19], [6.49, 8.6, 7.96], [6.66, 5.99, 6.12], [8.22, 2.88, 0.63], [2.69, 9.03, 4.77], [9.1, 9.38, 5.09], [9.67, 4.85, 5.07], [0.34, 2.96, 1.0], [0.97, 2.99, 6.87], [2.24, 8.64, 1.48], [8.71, 4.51, 8.18], [10.09, 8.87, 8.0], [1.68, 0.36, 7.03], [9.6, 1.19, 5.38], [4.2, 4.37, 5.49], [6.7, 10.08, 0.08], [2.48, 6.55, 6.78]]}}, "density": {"method": "It's an input.", "g_per_cm3": 2.86}, "pressure": {"method": "The static pressure at that density, in r²SCAN+rVV10 by our DFT code.", "known_error": "It was within 1.5 GPa of VASP's in 19 films. It depends on the quench, and isn't a prediction of a deposited film's stress.", "gpa": 3.1}, "thermal_conductivity": {"method": "Calculated by the harmonic theory of Allen and Feldman, in r²SCAN+rVV10 without spin, by our plane-wave PAW DFT code. That relaxed the cell's atoms again at its volume, to 0.003 eV/Å, and found its force constants by perturbation theory, at 500 eV and the k-point (¼, ¼, ¼). They were interpolated to 4×4×4 wavevectors, with the long-ranged forces of the Born charges. A mode's diffusivity sums its couplings to the others by the heat flux, and we gave that sum's delta function a Gaussian's standard deviation of 1.6 meV, which is four spacings of the lower half of the modes. The modes have Bose–Einstein statistics, and the structure is frozen at every temperature. Anharmonicity, the long free paths of sound waves, any electrons' heat and a film's interfaces are left out.", "known_error": "It failed its check, and can read far too low. For 17 films of silicon nitride, silicon and carbon at room temperature, it gave a median 0.7 of the measured value, and 0.4 to 1.0 for eight in ten. It told them apart no better than one constant does. Hydrogenated silicon came out at a third of the measured value, and a bulk diamond-like carbon at under a tenth. Three carbon films read 0.8 to 1.5 at room temperature, and 0.4 to 0.9 at 100 K.", "cautions": ["Some of these results are doubtful; see the notes after them."], "at_300_k_w_per_m_k": 1.1, "along_x_y_and_z_at_300_k_w_per_m_k": [1.07, 1.04, 1.21], "by_temperature_w_per_m_k": {"100 K": 0.459, "150 K": 0.712, "200 K": 0.891, "250 K": 1.02, "300 K": 1.1, "400 K": 1.22, "500 K": 1.28, "600 K": 1.32}, "notes_on_the_results": {"cautions": ["In this cell, halving or doubling the Gaussian changes the value at 100 K by 17%."]}}, "dielectric_response": {"method": "Perturbation theory in r²SCAN+rVV10 by our DFT code, on a shifted 2×2×2 mesh, with the ions' part from the harmonic modes at Γ. One soft mode can dominate that part in a cell.", "known_error": "These weren't checked against measurements, and defect levels in a quenched cell's gap can inflate them. In 16 cells the electronic constant was a median 7% above that of a method in VASP, and the static one 11%.", "electronic_dielectric_constant": 10.0, "static_dielectric_constant": 15.3, "mean_born_charges_e": {"B": 0.78, "C": -2.5, "N": -3.1, "Si": 2.25}}, "run_times": ["r²SCAN+rVV10 relaxation, perturbation theory with a field and Allen–Feldman sums in our DFT code (102 atoms): 584 s on 16 vCPUs (AMD EPYC)."]}